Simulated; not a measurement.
{"subject": "Segregation of Y to the coincidence interface of Cu(111) with N-terminated TiN(111)", "series": ["Guests at the coincidence interface of Cu(111) with N-terminated TiN(111), in which the guest changes", "Y at the interfaces of Cu (fcc), in which the other material or the faces that meet changes"], "method": "Plane-wave PAW r²SCAN, at a cutoff of 510 eV, with no spin–orbit coupling, zero-point energy or entropy. The periodic cell has 147 sites and one guest for every 0.66 nm² of the interface, 8.8 Å from its images. Its size is fixed, and its second interface, whose atoms are held, is 14.0 Å away across the Cu. The learned potential PET-MAD proposed forms at the interface from 19 starts. r²SCAN relaxed 3 of those forms, mostly the likeliest to be lowest. The perfect crystal, in a cell of 108 sites, was searched likewise. The starts had the guest both on sites and in holes, and an atom that it replaces goes to the perfect crystal. A guest beside a vacancy wasn't tried, and a large one may lie lower there. Nor was it tried on the sites of the TiN or inside that, where it may lie lower. Relaxations ran to 0.015 eV/Å, looser than the program's default, on 6 k-points with a Gaussian smearing of 0.25 eV. Each energy is a single point on 36 k-points, at a smearing of 0.15 eV, with a search for lower electronic states, extrapolated to no smearing. In those the program solves a few k-points and interpolates to the rest, which isn't its default, and the search's trials take a coarser mesh. The other cells' meshes are about as dense. The other methods are such single points on r²SCAN's lowest structures, scaled to their own volume of Cu: PBEsol (480 eV, lengths × 0.9964) and RPBE (480 eV, lengths × 1.0269). Neighbours are an element's atoms up to 1.25 times as far as its nearest. A segregation energy is a form's energy less that of the guest's lowest form in the perfect crystal, so a negative one means that the interface binds it. Whether the guest would dissolve or precipitate isn't tested.", "known_errors": "In our tests on 6 cases at interfaces, twice the area moved the lowest segregation energy by 0.04 eV on average (8% of the mean size, and at most 0.11 eV), and the change in the work of separation by 0.07 eV on average (8% of the mean size, and at most 0.18 eV). Harder searches on other potentials found a form over 0.05 eV lower, in the bulk or at the interface, in none of 20 random cases, and on the faces in 4 of 20. None of those tests had a compound wire or SiO2. ", "lab_check": "Too few measurements could be compared to pass or fail our segregation energies at interfaces. Against the only one, a loosely measured enthalpy at Al's interface with Al₂O₃, r²SCAN bound the guest too weakly, by 57% of the measured size.", "clean_interface": {"method": "r²SCAN", "surface_cells_of_wire_and_partner": [4, 3], "angle_between_their_shortest_lattice_vectors_deg": 30.0, "wire_strain_percent": 0, "partner_principal_strains_percent": [-2.4, -2.4], "wire_thickness_A": 14.0, "partner_thickness_A": 8.9, "wire_atoms_in_a_full_layer": 12, "wire_atoms_added_at_the_interface": 0, "wires_outer_layers": [{"atoms": 12, "spacing_from_the_partners_first_layer_A": 1.69}], "pairs_across_the_interface": {"Cu-N": {"shortest_A": 1.9, "within_2.44_A": {"pairs_per_nm2": 31.6, "mean_A": 2.13}}, "Cu-Ti": {"shortest_A": 2.81, "within_3.5_A": {"pairs_per_nm2": 27.1, "mean_A": 3.06}}}, "work_of_separation_J_m2": 2.07, "work_of_parting_one_layer_within_the_wire_J_m2": 3.47, "found_by": "learned potentials' searches over translations and the number of the wire's atoms, with the lowest forms relaxed in r²SCAN. The orientation and termination were chosen, and the interface was kept sharp."}, "doubts": ["Some of these results are doubtful; see the notes after them."], "in_the_perfect_crystal": [{"form": "in place of Cu", "r²SCAN": {"site_without_the_guest": {"neighbours": "12 Cu at a mean 2.53 Å", "Voronoi_volume_A3": 11.4}, "guest_to_neighbours_A": {"Cu": [2.68, 2.68, 2.68, 2.68, 2.68, 2.68, 2.68, 2.68, 2.68, 2.68, 2.68, 2.68]}, "guest_Voronoi_volume_A3": 13.6, "largest_move_of_the_host_A": 0.15, "guest_Bader_charge_e": 1.51}}], "at_the_interface": [{"form": "in place of Cu, 0.6 Å from the plane", "such_places_per_nm2": 13.55, "r²SCAN": {"site_without_the_guest": {"neighbours": "2 N at a mean 2.17 Å, 9 Cu at a mean 2.53 Å and 3 Ti at a mean 3.28 Å", "Voronoi_volume_A3": 10.9}, "guest_off_that_site_A": 0.67, "guest_to_neighbours_A": {"N": [2.22, 2.23, 2.34], "Cu": [2.61, 2.66, 2.67, 2.69, 2.73, 2.78, 2.79, 2.83, 2.9], "Ti": [3.05, 3.13, 3.14]}, "guest_Voronoi_volume_A3": 12.3, "largest_move_of_the_host_A": 0.7, "guest_Bader_charge_e": 1.72, "segregation_energy_eV": -2.36}}, {"form": "in place of Cu, 2.9 Å from the plane (the roomiest site)", "such_places_per_nm2": 4.52, "r²SCAN": {"site_without_the_guest": {"neighbours": "12 Cu at a mean 2.53 Å", "Voronoi_volume_A3": 11.5}, "guest_to_neighbours_A": {"Cu": [2.65, 2.65, 2.65, 2.66, 2.66, 2.66, 2.68, 2.68, 2.68, 2.72, 2.72, 2.72]}, "guest_Voronoi_volume_A3": 13.5, "largest_move_of_the_host_A": 0.19, "guest_Bader_charge_e": 1.52, "segregation_energy_eV": 0.11}}], "lowest_form": {"segregation_energy_eV": {"r²SCAN": -2.36, "PBEsol": -2.38, "RPBE": -2.48}, "agreement": "The methods agree on the sign. In r²SCAN, PBEsol and RPBE the interface binds the guest. They span 0.12 eV, or 5% of the largest."}, "cohesion": {"method": "The cell is parted between its two materials by 13 Å of vacuum, with a dipole correction, and relaxed. The change in the work of separation is the guest's energy on the faces less that in its lowest form at the interface (Rice and Wang's measure), so a positive one strengthens it and a negative one embrittles it. This is ideal brittle parting, with no plasticity, and it matters only as far as the guest gathers there. r²SCAN relaxed 4 of the potential's forms on the faces. The two materials stay joined at the cell's second interface.", "lab_check": "This sort missed its lab check, of the sign of a guest's effect on adhesion. With the guest in the lowest form that counted on either face, r²SCAN (in some cases r²SCAN+rVV10) had the right sign in 12 of 13 cases where it lowers a measured adhesion, and in 6 of 11 where it raises one (3 of 11 before we found values on oxides' faces unsound, and stopped counting them). With the guest kept on the wire's face those were 9 of 13 and 9 of 11. Most of the measurements are loose, and a bare face can be far more reactive than a real one.", "with_the_guest_on_the_face_of_the_wire": {"form": "in place of Cu, 0.9 Å beyond the outermost plane of the face of Cu", "r²SCAN": {"site_without_the_guest": {"neighbours": "9 Cu at a mean 2.52 Å"}, "guest_off_that_site_A": 0.92, "guest_to_neighbours_A": {"Cu": [2.76, 2.76, 2.76, 2.76, 2.76, 2.76, 3.23, 3.24, 3.24]}, "largest_move_of_the_host_A": 0.08, "guest_Bader_charge_e": 1.62, "change_in_work_function_eV": -1.11, "segregation_energy_eV": -1.73}, "change_in_work_of_separation_eV_per_guest": {"r²SCAN": 0.63, "PBEsol": 0.73, "RPBE": 1.33}, "at_this_coverage": {"r²SCAN": {"J_m2": 0.15, "percent_of_the_clean_work": 7.3}}, "agreement": "The methods agree on the sign. In r²SCAN, PBEsol and RPBE it raises the work of this parting, which isn't the easiest. They span 0.70 eV, or 53% of the largest."}, "with_the_guest_on_the_face_of_the_other_material": {"form": "added, 1.5 Å beyond the outermost plane of the face of TiN", "r²SCAN": {"guest_to_neighbours_A": {"N": [2.13, 2.13, 2.13]}, "largest_move_of_the_host_A": 0.22, "guest_Bader_charge_e": 1.96, "change_in_work_function_eV": -4.59, "segregation_energy_eV": -5.62}, "change_in_work_of_separation_eV_per_guest": {"r²SCAN": -3.26, "RPBE": -1.99}, "at_this_coverage": {"r²SCAN": {"J_m2": -0.79, "percent_of_the_clean_work": -38.0}}}}, "structure": {"about": "The lowest form at the interface, relaxed in r²SCAN, in Å, from the guest outwards. The interface is normal to z.", "cell": [[7.585, 4.379, 0.0], [-7.585, 4.379, 0.0], [0.0, 0.0, 22.909]], "atoms": "Y 0.00 0.00 0.00; N 0.70 -1.46 1.51; N 0.70 1.49 1.50; N -1.81 0.01 1.48; Cu -2.58 0.02 -0.37; Cu 1.35 -2.27 -0.29; Cu 1.41 2.25 -0.28; Cu -1.29 2.33 -0.36; Cu -1.29 -2.38 -0.37; Cu -1.13 0.78 -2.42; Cu 2.76 0.01 -0.37; Cu 0.18 -1.51 -2.39; Cu 1.49 0.75 -2.37; Ti 1.55 0.02 2.63; Ti -1.01 -1.47 2.57; Ti -1.01 1.50 2.56; N 3.18 0.01 1.52; Cu -2.32 -1.43 -2.35; Cu 0.18 2.88 -2.33; N -1.85 -2.89 1.47; N -1.85 2.92 1.47; Cu 2.67 -1.44 -2.35; N -0.18 0.02 3.85; Ti 1.52 -2.90 2.55; Ti 1.52 2.93 2.55; Cu -3.72 -2.17 -0.28; Ti -3.51 0.02 2.50; Cu -3.77 2.17 -0.32; Cu -3.64 0.76 -2.37; Cu -2.41 2.95 -2.35; Cu -1.06 -3.70 -2.36; Cu -0.99 -0.72 -4.41; Cu 0.28 1.47 -4.41; Cu 4.04 0.77 -2.30; Cu 1.53 -0.71 -4.41; N 2.36 -1.45 3.85; N 2.35 1.49 3.85; N -0.18 -2.91 3.85; N -0.18 2.94 3.84; N -4.38 -1.45 1.47; N -4.38 1.47 1.46; N -2.71 -1.44 3.83; N -2.71 1.48 3.83; Ti 4.04 -1.45 2.49; Cu -4.97 0.00 -0.01; Ti 4.04 1.48 2.50; Cu 5.14 -0.02 -0.01; Cu -2.29 1.49 -4.44; Cu 0.28 -2.94 -4.41; Ti 0.65 -1.44 5.08; Ti 0.65 1.47 5.08; Ti -1.86 0.02 5.07; Cu 2.83 1.49 -4.38; Cu -4.86 -1.43 -2.29; Cu -3.52 -0.72 -4.39; Cu -2.24 -2.91 -4.39; Cu -0.99 3.64 -4.39; Ti 3.18 0.02 5.07; Cu 4.05 -0.70 -4.39; Ti -1.88 -2.90 5.06; Ti -1.88 2.94 5.06; N 4.88 0.02 3.83; Cu 0.36 0.01 -6.46; N 1.48 0.02 6.30; N -5.22 0.02 3.84; N -1.05 -1.44 6.29; N -1.05 1.48 6.29; Cu -6.11 0.71 -2.29; Cu -4.80 1.48 -4.40; Cu -2.17 0.01 -6.45; Ti -4.40 -1.45 5.06; Cu -0.90 -2.18 -6.44; Ti -4.40 1.48 5.06; Cu -0.91 2.20 -6.45; Cu 1.63 2.20 -6.43; Cu 1.62 -2.18 -6.44; Ti 6.58 0.02 2.48; Cu 2.88 0.02 -6.44; N -6.90 0.02 1.53; N 1.49 -2.90 6.29; N 1.49 2.94 6.29; N -3.58 0.02 6.29; Cu -7.44 -0.02 -0.33; Cu -6.04 -0.73 -4.37; N 4.01 -1.44 6.29; Cu -3.43 -2.18 -6.44; N 4.01 1.48 6.29; Ti -0.22 0.02 7.61; Cu -3.45 2.21 -6.46; Cu -4.70 0.01 -6.44; Ti 2.30 -1.44 7.61; Ti 2.30 1.49 7.61; Ti -0.23 -2.89 7.61; Ti -0.23 2.94 7.61; Ti -2.75 -1.44 7.61; Ti -2.76 1.49 7.61; Cu 5.42 0.01 -6.44; Cu -0.82 0.75 -8.50; Ti -6.94 0.02 5.06; Cu 0.44 -1.45 -8.48; Cu 1.70 0.75 -8.50; N -1.91 0.02 8.55; N 0.62 1.48 8.68; N 0.62 -1.44 8.69; Cu -2.09 -1.45 -8.49; Cu 0.44 2.93 -8.49; Ti 4.84 0.02 7.61; N 6.54 0.02 6.29; N 3.15 0.02 8.55; Cu 2.96 -1.44 -8.50; Cu -3.35 0.75 -8.50; Cu -2.08 2.93 -8.48; Ti -5.27 0.02 7.61; Cu -0.82 -3.63 -8.49; N -1.91 -2.90 8.68; N -1.91 2.94 8.69; Cu 4.24 0.75 -8.49; Cu -7.22 0.00 -6.45; Cu -4.61 -1.44 -8.47; N -4.44 1.48 8.68; N -4.44 -1.44 8.69; Cu 0.60 0.02 10.30; Cu -5.87 0.75 -8.49; Cu -0.63 -2.19 10.30; Cu -0.63 2.23 10.30; Cu -0.73 -0.72 -10.52; Cu -1.91 0.02 10.45; Cu 1.90 -2.15 10.30; Cu 0.53 1.48 -10.58; Cu 1.89 2.19 10.30; Cu 1.78 -0.71 -10.54; Cu -1.99 1.49 -10.53; Cu 3.15 0.02 10.45; Cu 0.54 -2.89 -10.53; Cu -3.16 -2.15 10.30; Cu -3.16 2.19 10.30; N -6.97 0.02 8.55; Cu -3.27 -0.71 -10.54; Cu 3.07 1.49 -10.53; Cu -2.00 -2.90 -10.57; Cu -0.74 3.67 -10.54; Cu -4.46 0.02 10.30; Cu 4.33 -0.73 -10.52; Cu -4.53 1.48 -10.58; Cu 5.65 0.02 10.30; Cu -5.78 -0.72 -10.52; Cu -6.97 0.02 10.45"}, "notes_on_the_results": {"doubts": ["A form that counts at the interface moves three or more of the host's atoms by over 0.6 Å in this narrow cell, so its energy may depend on the coverage. ", "In its lowest form at the interface the two sides have sheared by 0.5 Å, which one atom couldn't do to a wide interface, so its energy depends on the cell's coverage."]}, "run_times": ["relaxations with the learned potential PET-MAD, which propose the guest's sites, 3 runs (108 to 147 atoms): 93 to 773 s each on 16 vCPUs (AMD EPYC, Intel Xeon).", "r²SCAN relaxation, 10 runs (108 to 147 atoms): 95 to 2,211 s each on 8 vCPUs (AMD EPYC, AMD EPYC 9755, Intel Xeon).", "r²SCAN single point, with a search for lower electronic states, in the DFT code (108 atoms): 36 s on one H200.", "r²SCAN single point, with a search for lower electronic states, in the DFT code, 4 runs (108 to 147 atoms): 552 to 1,342 s each on 16 vCPUs (AMD EPYC, Intel Xeon).", "PBEsol stresses of the perfect crystal, for its lattice, in the DFT code (1 atoms): 4 s on 16 vCPUs (AMD EPYC).", "PBEsol single point, with a search for lower electronic states, in the DFT code, 2 runs (108 to 147 atoms): 369 to 521 s each on 16 vCPUs (AMD EPYC, Intel Xeon).", "PBEsol single point, with a search for lower electronic states, in the DFT code, 2 runs (108 to 147 atoms): 22 to 31 s each on one H200.", "RPBE stresses of the perfect crystal, for its lattice, in the DFT code (1 atoms): 5 s on 16 vCPUs (AMD EPYC).", "RPBE single point, with a search for lower electronic states, in the DFT code, 2 runs (108 to 147 atoms): 434 to 1,239 s each on 16 vCPUs (Intel Xeon).", "RPBE single point, with a search for lower electronic states, in the DFT code, 4 runs (108 to 148 atoms): 30 to 53 s each on one H100.", "r²SCAN single point, with a search for lower electronic states, in the DFT code, 4 runs (147 to 148 atoms): 46 to 70 s each on one H100.", "RPBE single point, with a search for lower electronic states, in the DFT code, 2 runs (147 atoms): 29 to 37 s each on one H200.", "r²SCAN relaxation (147 atoms): 27 s on one H100.", "r²SCAN relaxation, 6 runs (147 to 148 atoms): 398 to 633 s each on 16 vCPUs (AMD EPYC, Intel Xeon).", "PBEsol single point, with a search for lower electronic states, in the DFT code, 4 runs (147 to 148 atoms): 39 to 49 s each on one H100."]}